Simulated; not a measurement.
{"material": "amorphous Dy₀.₈Be₀.₂O₁.₄ on 4H-SiC", "family": "amorphous insulators on GaN and silicon carbide", "design": {"channel": "4H-SiC", "host": "Dy", "guest": "Be", "share": 0.2, "nitrogen": 0}, "what": "band alignment of amorphous Dy₀.₈Be₀.₂O₁.₄ on 4H-SiC(0001)", "method": "The line-up is the mean of 10 stacks in r²SCAN, and the insulator's edges are the median of 6 vibrating cells in dielectric-dependent PBE0. All were quenched with the learned potential PET-MAD. The channel's edges are HSE06's, with spin–orbit coupling. The code is our DFT code, but for the channel's lattice and spin–orbit shift and the permittivity, which are VASP's. The interfaces are abrupt, with no interlayer. A stack has a gap if r²SCAN gives it over 0.3 eV at its one k-point. The others are averaged in, and the barriers are unsound if they are the majority. The optical permittivity is from r²SCAN in VASP.", "check_against_measurements": {"summary": "Barriers for holes were compared with 18 photoemission values from three groups, mostly of simple oxides on GaN. A change of insulator within one group's values was 0.63 eV off, against 1.03 eV for predicting no change, but among the metal oxides alone it was hardly better than predicting no change. Barriers for electrons failed the same check (1.6 eV off, no better than no change), and oxynitrides, the interface's own dipole and the other properties are unchecked.", "properties": {"barrier for holes": {"bar": "missed, with an error in a change of 0.63 eV, where 0.5 was allowed and predicting no change gives 1.03", "least_change_taken_as_resolved": "0.65 eV"}}, "failed": {"barrier for electrons": "an error in a change of 1.63 eV, against a bar of 0.50 and 1.60 for predicting no change"}}, "known_limit": "Against 12 measured cases on GaN and SiC, ten of this method's conduction edges were within about 0.8 eV, as often high as low. MgO's was about 3 eV too low, and that of an oxide of Al and Ti 1.5 eV too high. So a change in the barrier for electrons between insulators was no better than predicting none. Where our DFT code holds a lanthanide's 4f shell in the core, it uses pslibrary's PAW files with an added f projector. That projector was set by agreement with VASP, so a repeat in VASP isn't wholly independent.", "caveats": ["The learned potential treated Dy as Y. DFT has Dy with its 4f shell in the core, so the edges leave out any 4f levels.", "By our own rule, a cell is partly crystallised if its cations' strongest Bragg peak is over half a perfect crystal's. Glassy ones have 0.15 to 0.4 of it, and some lie between.", "The hybrid's gaps of these glasses can miss those of real films by about 2 eV either way. Silica's is 9.9 eV against a measured 8.9 (Afanas'ev and Stesmans, 2000), and MgO's barriers on GaN are 2.3 eV for holes and 0.1 for electrons, against a measured 1.2 and 2.8 (Supardan and colleagues, 2019)."], "percent_of_stacks_with_a_gap": 100.0, "channel_gap_ev": 3.137, "values": {"electron_barrier_ev": 0.32, "hole_barrier_ev": 2.287, "insulator_gap_ev": 5.744, "density_g_cm3": 7.826, "optical_permittivity": 3.753}, "standard_errors_of_sampling": {"electron_barrier_ev": 0.152, "hole_barrier_ev": 0.139, "insulator_gap_ev": 0.061, "density_g_cm3": 0.033, "optical_permittivity": 0.023}, "partly_crystallised_but_counted_with_the_rest": {"stacks": "0 of 10", "cells_of_the_glass": "0 of 6"}, "definitions": "The barrier for holes is the channel's valence edge less the insulator's, and that for electrons is the insulator's conduction edge less the channel's. By our own rule, the glass's valence edge passes over one filled level for every 20 anions, which in oxides usually puts it 0.2 to 0.7 eV under the highest, and with nitrogen can put it further. Its conduction edge passes over up to as many empty levels that are spread over fewer than ten atoms.", "run_times": ["r²SCAN and HSE06 on the channel's crystal in our DFT code (8 atoms): 8 s on 16 vCPUs (Intel Xeon).", "melt, quench and vibrations of the glass with PET-MAD, 6 runs (108 atoms): 1,762 to 3,429 s each on 4 vCPUs (AMD EPYC).", "r²SCAN relaxation of the glass in our DFT code, 6 runs (108 atoms): 103 to 550 s each on 16 vCPUs (AMD EPYC, Intel Xeon).", "levels of the glass in our DFT code, once with HSE06 and twice with dielectric-dependent PBE0, 6 runs (108 atoms): 233 to 528 s each on 16 vCPUs (AMD EPYC, Intel Xeon).", "melt and quench of the insulator on the channel with PET-MAD, 10 runs (276 atoms): 1,282 to 4,456 s each on 16 vCPUs (AMD EPYC).", "r²SCAN relaxation of the stack in our DFT code, 10 runs (372 atoms): 182 to 696 s each on 16 vCPUs (AMD EPYC, Intel Xeon)."]}